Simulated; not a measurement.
{"formula": "LaY2InN", "space_group": "P4/mmm", "property": "optical response and colour of a metal", "method": {"name": "r²SCAN", "program": "dft", "known_error": "In our tests on 21 metals, its reflectance near 633 nm missed the measured one by 4 percentage points in the median, but by 19 to 28 in copper, TiN and AuAl₂, and in an earlier test by 38 in VN."}, "notes": ["The spectrum is that of independent particles, without local fields or spin–orbit coupling. The free electrons' damping isn't calculated, but taken as 0.1 eV. The transitions between bands are smeared by 0.1 eV, and their lifetimes, which would smooth peaks and dips, are left out.", "A reflectance is a flat surface's at normal incidence, and the colour is that of its mirror reflection in daylight. They and ε are means over polarisations. The film is free-standing and has that mean ε, and the sunlight is AM1.5G. The sphere is far smaller than the wavelength, and a value for a range is a mean over photon energy.", "r²SCAN misplaces the f levels of La, so the transitions from or to them are unreliable.", "The lowest plasmon is taken as the first energy at which ε₁ rises through zero with an ε₂ under 2, or under 5 if that zero is sharp. The strongest peak of energy loss can lie far higher."], "values": {"unscreened_plasma_energy_of_free_electrons_eV": 3.04, "polarisation_of_plasmon_and_onset": "none, as they are those of the mean ε", "lowest_plasmon_eV": 0.6, "interband_onset_eV": 0.64, "width_of_clear_window_above_plasmon_eV": 0.04, "reflectance_percent": {"450 nm": 49, "550 nm": 49, "633 nm": 50, "650 nm": 52}, "permittivity_at_633_nm": {"ε1": 0.16, "ε2": 17}, "interband_ε2": {"0.5 eV": 0.06, "0.75 eV": 2.9, "1 eV": 12, "1.25 eV": 19, "1.5 eV": 32, "2 eV": 16, "3 eV": 9.2, "5 eV": 7.2}, "colour_CIELAB": {"L*": 76, "a*": 1, "b*": 1, "C*": 1}, "sunlight_absorbed_by_an_opaque_piece_percent": 50, "daylight_through_a_10_nm_film_percent": 28, "width_of_hyperbolic_range_eV": 0.0, "absorption_of_a_small_sphere_in_water_um2_per_um3": {"400 to 700 nm": 19, "700 to 1350 nm": 3.4}, "mean_interband_ε2_from_800_to_2500_nm": 13}, "structure": {"cell": {"a": 4.865, "c": 5.072}, "sites": [["La", "1a", 0, 0, 0], ["Y", "2e", 0, 0.5, 0.5], ["In", "1c", 0.5, 0.5, 0], ["N", "1b", 0, 0, 0.5]], "relaxed_in": "r²SCAN", "starting_structure": "a calculated one from the Alexandria database"}, "ground_state": {"method": "r²SCAN", "program": "dft", "energy_above_hull_meV_per_atom": 46, "magnetic_order": "none"}, "notes_on_the_results": {"notes": ["The free electrons' plasma energy is 3.04 eV (3.1 across c and 3.0 along c). With the transitions between bands, the lowest plasmon lies at 0.60 eV, where the mean ε₁ rises through zero and ε₂, with the free electrons' part, is 4.6. With such a loss a zero counts only if its width is under a fifth of its energy, and this one's width is 0.09 eV, which depends on the assumed damping. By axis, the lowest plasmons are: 0.62 eV across c and 6.62 eV (a zero at 0.57 eV is too damped) along c.", "Up to 8 eV, the mean ε₂ of the transitions between bands has local peaks of 33 at 1.6 eV and 7.5 at 4.8 eV. It first reaches 1 at 0.64 eV. It stays under 1 from the plasmon up to 0.64 eV, which is a clear window of 0.04 eV, less than the transitions are smeared by.", "At 633 nm, by axis, ε is 1.1 + 15i across c and −1.7 + 19i along c. Depending on the polarisation, it reflects 48% across c and 54% along c, a contrast of 6 points.", "Between 0.5 and 5 eV, a small sphere of it in water absorbs with its most prominent peak at 0.59 eV, where its cross-section for each volume is 11 μm² per μm³ and ε is −3.1 + 4.7i for the polarisation that absorbs most. By 5 eV that cross-section has risen further, to 60. The sphere's plasmon needs ε₁ near −3.5 and a small ε₂.", "From 1.92 eV to 2.60 eV, ε₁ is negative for one polarisation and positive for another, and that is the widest of several such stretches. But to count as hyperbolic it has to be larger in size than ε₂ in both, and no such range is 0.05 eV wide. Within that stretch it comes nearest at 2.36 eV, where ε is 2.1 + 14i across c and −3.8 + 17i along c."]}, "run_times": {"this_property": ["r²SCAN single point with independent-particle optics (5 atoms, 490 k-points, 245-point k-mesh for the optics, 83 bands, k·p interpolation between the k-points): 34 s on 4 vCPUs (AMD EPYC)."]}}